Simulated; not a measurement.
{"formula": "Ca8PdAu5", "space_group": "I-4", "property": "Mössbauer parameters", "of": {"nucleus": "197Au"}, "method": {"name": "r²SCAN", "program": "dft", "known_error": "Those of linear gold(I) were 11 to 38% too small, and those of square-planar gold(III) up to 1.9 mm/s off, most of all where the measured one is near zero."}, "notes": ["Spin–orbit coupling is left out, which can move the gradients at and beside Au. In our tests it moved some heavy elements' by next to nothing, and Bi's in Bi₂Se₃ by over half.", "The line was fitted to shifts from −1.47 to +2.45 mm/s, so one outside that range may be further off."], "structure": {"cell": {"a": 9.005, "c": 9.055}, "sites": [["Ca", "8g", 0.0664, 0.3135, 0.945], ["Ca", "8g", 0.0695, 0.1803, 0.305], ["Pd", "2a", 0, 0, 0], ["Au", "2c", 0, 0.5, 0.25], ["Au", "8g", 0.1232, 0.2492, 0.625]], "relaxed_in": "r²SCAN", "starting_structure": "a calculated one from the Alexandria database"}, "values": {"sites": {"Au1": {"isomer_shift_mm_per_s": null, "quadrupole_splitting_mm_per_s": -1.42, "Vzz_1e21_V_per_m2": -13.4, "asymmetry": 0, "Vzz_axis": "along c"}, "Au2": {"isomer_shift_mm_per_s": null, "quadrupole_splitting_mm_per_s": -1.29, "Vzz_1e21_V_per_m2": -12.1, "asymmetry": 0.22, "Vzz_axis": "at right angles to c"}}}, "ground_state": {"method": "r²SCAN", "program": "dft", "energy_above_hull_meV_per_atom": 41, "magnetic_order": "none"}, "notes_on_the_results": {"notes": ["The parameters are for atoms at rest. Velocities are for the γ ray of 77.3 keV. The splitting has the sign of eQVzz, for the ground level's tabulated quadrupole moment Q of +547 mb (Stone, IAEA, INDC(NDS)-0833, 2021). A site's number counts its element's sites in the structure's order.", "At Au1 the isomer shift comes out as +7.63 mm/s.", "At Au2 the isomer shift comes out as +7.61 mm/s.", "By Löwdin's projections in the DFT code, Au1's d orbitals hold 9.71 electrons, and dxy + dx²−y² − (dxz + dyz)/2 − dz² is −0.01, with z along the axis of Vzz; Au2's d orbitals hold 9.71 electrons, and dxy + dx²−y² − (dxz + dyz)/2 − dz² is −0.01, with z along the axis of Vzz. These counts move charge from anions to cations, so they compare only between sites with like neighbours, and to about 0.03 electron. A positive imbalance makes Vzz more positive, but uneven p orbitals, which aren't counted, often outweigh it.", "The isomer shift is against a source in Pt, from the density at the nucleus by a straight line that is fitted to the measured shifts of 12 sites. It misses those by nearly a fifth of their range, so the shift isn't given as a value."]}, "run_times": {"this_property": ["r²SCAN single point with electric field gradients (14 atoms, 500 k-points): 3.6 min on 4 vCPUs (Intel Xeon).", "r²SCAN single point with electric field gradients on a coarser k-mesh as a check (14 atoms, 256 k-points): 3.6 min on 4 vCPUs (Intel Xeon).", "r²SCAN single point (14 atoms, 256 k-points): 19 s on 16 vCPUs (AMD EPYC).", "Together these used 34 vCPU-minutes."]}}